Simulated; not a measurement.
{"formula": "NiGeF6", "space_group": "R-3", "property": "band gap", "method": {"name": "HSE06, without phonons or spin–orbit coupling", "program": "dft", "known_error": "In our tests on 44 magnetic insulators of 3d metals, HSE06 missed the measured gap, mostly an edge of absorption, by 0.7 eV on average, and was usually too wide."}, "notes": ["Whether the gap is direct is judged in the zone of the magnetic cell, which is twice as large as the crystal's primitive cell and folds its bands.", "Excitations within a partly filled d shell can absorb light far below this gap.", "The remaining notes are on the crystal's structure and ground state.", "r²SCAN+U can choose the wrong magnetic order, or give one to a crystal that really has none."], "structure": {"cell": {"a": 4.914, "c": 13.203}, "sites": [["Ni", "3a", 0, 0, 0], ["Ge", "3b", 0, 0, 0.5], ["F", "18f", 0.0212, 0.382, 0.2454]], "relaxed_in": "r²SCAN+U (U = 2.4 eV on Ni)", "starting_structure": "a calculated one, made by putting other elements into a structure from the Materials Project or the Crystallography Open Database and relaxing it with the learned potential PET-OMat"}, "values": {"band_gap_eV": 6.38, "gap_type": "direct", "least_direct_gap_eV": 6.38, "sizes_of_the_largest_moments_within_atomic_spheres_μB": {"Ni": 1.78}}, "ground_state": {"method": "r²SCAN+U", "program": "dft", "energy_above_hull_meV_per_atom": 0, "band_gap_eV": 5.28, "magnetic_order": "antiferromagnetic"}, "run_times": {"this_property": ["HSE06 single point (16 atoms, 32 k-points, spin-polarised): 17 s on 16 vCPUs (AMD EPYC)."]}}